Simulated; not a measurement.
{"material": "AlN with Ca on 16.7% of the cation sites and Hf on 16.7% of the cation sites, as a (0001) film at +1% biaxial strain", "wanted": "its permittivity, stiffness and piezoelectric constants", "series": ["AlN with 8 X on cation sites and 8 Hf on cation sites, in a cell of 48 formula units, as a film at +1% strain: the element X changes", "AlN with 8 Ca on cation sites and 8 X on cation sites, in a cell of 48 formula units, as a film at +1% strain: the element X changes", "AlN with n Ca on cation sites and n Hf on cation sites, in a cell of 48 formula units, as a film at +1% strain: the number n changes", "AlN with 8 Ca on cation sites and 8 Hf on cation sites, in a cell of 48 formula units, as a film: the strain changes"], "method": "Plane-wave PAW DFT in our DFT code, at 0 K, in a neutral periodic cell of 48 formula units, Al32Ca8Hf8N48, with a smooth cutoff centred at 570 eV (510 in HSE06). Structures were searched with the learned potential PET-MAD, and relaxed on the forces of r²SCAN+rVV10. The cations are in one fixed quasi-random arrangement. The film is a bulk cell with no surfaces, whose plane is held at this strain from the same composition's stress-free wurtzite phase (positive is tensile). Its height is free. Values in r²SCAN, PBEsol and LDA are each relaxed again in that functional, on its own lattice. Gaps are between the last filled and the first empty level on four k-points that include Γ, after a search for lower electronic states, and HSE06's are on the r²SCAN+rVV10 structures. Optical permittivities and Born charges are by perturbation theory, on k-points that our DFT code refines. The ions' harmonic response, the stiffness and the Berry phases are by finite differences on the k-point (¼, ¼, ¼).", "definitions": "Permittivities are relative and at fixed strain, stiffnesses are at fixed field, and piezoelectric constants are the proper ones. All are those of one domain, with no part from moving walls, hopping defects or a change of phase. Axis 3 is c, from a cation to the anion that it bonds along c, and the tensors are averaged about it. d33f = e33/C33 and e31f = e31 − e33·C13/C33 are a clamped film's, kt² = e33²/(e33² + ε₀·ε33·C33), and the sound speed is the longitudinal one at open circuit. Stiffnesses are the slopes of the stress in the strained state, and C13 is that of σ3. The effective polar frequency is that at which one vibration with all the Born charges' strength would give the ions' part of the permittivity. The shifts are means along axis 3, for a field or a strain along it, and linearity is tested only there. Coordinations are Hoppe's effective ones.", "known_errors": ["Mean errors of r²SCAN+rVV10 against measurements at room temperature, with marks that were set beforehand: undoped wurtzites' stiffness, 5% on 15 values (mark 10%); undoped wurtzites' piezoelectric constants, 17% on 6 values (mark 20%); undoped wurtzites' static permittivity, 8% on 5 values (mark 15%); AlScN's stiffness, 5% on 14 values (mark 10%) and 8% on 6 changes with doping (mark 50%); AlScN's piezoelectric constants e, 10% on 11 values (mark 20%) and 22% on 2 changes with doping (mark 50%); AlScN's piezoelectric constants d, 13% on 7 values (mark 30%); d33 in wurtzite alloys other than AlScN, 57% on 4 values (mark 30%), which misses; their gain in d33, 37% on 6 changes with doping (mark 50%); AlN alloys' coupling, 36% on 7 values (mark 30%) and 65% on 2 changes with doping (mark 50%), which misses; AlN alloys' sound speed, 6% on 5 values (mark 7%) and 20% on 3 changes with doping (mark 50%); AlN alloys' static permittivity, 19% on 8 values (mark 20%); wurtzites' optical permittivity, 12% on 11 values (mark 10%) and 37% on 5 changes with doping (mark 50%), which misses.", "For AlN and its alloys alone, the sizes were off by these amounts: static permittivity −35 to +15% (9 values); constants e −13 to +24% (14 values); constants d −22 to +28% (9 values); coupling −4 to +94% (7 values); stiffness −16 to +14% (19 values); optical permittivity −6 to −3% (3 values).", "Most alloys' measured values are films' or resonators', and laboratories differ by up to about half, so that error may not all be the method's. Strained films, GaN's piezoelectric constants and hosts other than AlN, GaN and ZnO weren't checked against measurements.", "Against denser k-meshes, in three alloys, the semilocal permittivities, stiffnesses and e33 moved by 0.2% at most, and the shears' e by under 2%.", "In 8 polar cells VASP, along our DFT code's patterns of shifts, differed on average by 12.6% in the ions' part of ε33, 1.2% in e33 and 0.3% in C33.", "In 12 nitride alloys, the standard deviation between two or three quasi-random arrangements was 0 to 8% in e33, 1 to 12% in d33f and 0 to 5% in ε33."], "phases": {"wurtzite": {"static_permittivity_33": {"r²SCAN+rVV10": 12.84, "r²SCAN": 13.13, "PBEsol": 13.69, "LDA": 13.31}, "static_permittivity_11": {"r²SCAN+rVV10": 9.8, "r²SCAN": 9.83, "PBEsol": 10.4, "LDA": 10.2}, "optical_permittivity_33": {"r²SCAN+rVV10": 5.14, "r²SCAN": 5.11, "PBEsol": 5.67, "LDA": 5.61}, "optical_permittivity_11": {"r²SCAN+rVV10": 4.96, "r²SCAN": 4.93, "PBEsol": 5.43, "LDA": 5.38}, "e33_C_per_m2": {"r²SCAN+rVV10": 1.97, "r²SCAN": 1.83, "PBEsol": 2.11, "LDA": 2.27}, "e31_C_per_m2": {"r²SCAN+rVV10": -0.64, "r²SCAN": -0.63, "PBEsol": -0.66, "LDA": -0.69}, "e15_C_per_m2": {"r²SCAN+rVV10": -0.25, "r²SCAN": -0.23, "PBEsol": -0.26, "LDA": -0.27}, "d33f_pm_per_V": {"r²SCAN+rVV10": 9.57, "r²SCAN": 8.91, "PBEsol": 11.33, "LDA": 11.8}, "e31f_C_per_m2": {"r²SCAN+rVV10": -1.72, "r²SCAN": -1.61, "PBEsol": -1.92, "LDA": -2.1}, "thickness_coupling_kt2_percent": {"r²SCAN+rVV10": 14.2, "r²SCAN": 12.3, "PBEsol": 16.5, "LDA": 18.5}, "C33_GPa": {"r²SCAN+rVV10": 206, "r²SCAN": 206, "PBEsol": 186, "LDA": 192}, "C11_GPa": {"r²SCAN+rVV10": 266, "r²SCAN": 264, "PBEsol": 251, "LDA": 265}, "C12_GPa": {"r²SCAN+rVV10": 126, "r²SCAN": 122, "PBEsol": 123, "LDA": 133}, "C13_GPa": {"r²SCAN+rVV10": 113, "r²SCAN": 110, "PBEsol": 111, "LDA": 120}, "C44_GPa": {"r²SCAN+rVV10": 89, "r²SCAN": 89, "PBEsol": 83, "LDA": 87}, "sound_speed_along_c_km_per_s": {"r²SCAN+rVV10": 7.18, "r²SCAN": 7.13, "PBEsol": 6.93, "LDA": 7.03}, "gap_eV": {"r²SCAN+rVV10": 2.12, "r²SCAN": 2.16, "PBEsol": 1.76, "LDA": 1.69, "HSE06": 2.91}, "lattice_constants_A": {"r²SCAN+rVV10": [3.331, 5.086], "r²SCAN": [3.335, 5.102], "PBEsol": [3.336, 5.077], "LDA": [3.31, 5.023]}, "what_explains_them_in_r²SCAN+rVV10": {"c_over_a": 1.527, "mean_u": 0.3945, "least_and_most_buckling_of_a_column_A": [0.16, 0.72], "volume_per_cation_site_A3": 24.44, "density_g_per_cm3": 4.65, "by_element": {"Al": {"coordination": 3.9, "bond_A": 1.917, "bader_charge_e": 2.48, "born_charge_11_33_e": [2.64, 2.75], "shift_against_N_pm_per_MV_per_cm": 0.31, "shift_against_N_pm_per_percent_of_strain": 0.86}, "Ca": {"coordination": 4.1, "bond_A": 2.291, "bader_charge_e": 1.44, "born_charge_11_33_e": [2.16, 2.24], "shift_against_N_pm_per_MV_per_cm": 0.46, "shift_against_N_pm_per_percent_of_strain": 2.2}, "Hf": {"coordination": 4.0, "bond_A": 2.054, "bader_charge_e": 2.31, "born_charge_11_33_e": [3.48, 3.88], "shift_against_N_pm_per_MV_per_cm": 0.44, "shift_against_N_pm_per_percent_of_strain": 2.0}, "N": {"coordination": 3.5, "bond_A": 1.953, "bader_charge_e": -2.28, "born_charge_11_33_e": [-2.7, -2.85]}}, "mean_stress_in_the_plane_GPa": 2.8, "effective_polar_frequency_11_33_per_cm": [555, 463], "ions'_part_of_the_permittivity_33": {"linear": 7.7, "between fields of ±1 MV/cm": 7.72}, "with_the_ions_clamped": {"e33_C_per_m2": -0.45, "C33_GPa": 362}, "ions'_part_of_e33_C_per_m2": {"linear": 2.42, "between strains of ±0.5%": 2.41}}}}, "changes": {"from": "AlN with Ca on 16.7% of the cation sites and Hf on 16.7% of the cation sites, as a (0001) film at 0% biaxial strain", "the wurtzite phase's static permittivity along c": {"r²SCAN+rVV10": 0.31, "r²SCAN": 0.27, "PBEsol": 0.43, "LDA": 0.43, "methods_agree_on_the_sign": "yes"}, "the wurtzite phase's e33, in C/m²": {"r²SCAN+rVV10": 0.23, "r²SCAN": 0.22, "PBEsol": 0.26, "LDA": 0.27, "methods_agree_on_the_sign": "yes"}, "the wurtzite phase's d33 with its plane clamped, in pm/V": {"r²SCAN+rVV10": 1.8, "r²SCAN": 1.73, "PBEsol": 2.29, "LDA": 2.38, "methods_agree_on_the_sign": "yes"}, "the wurtzite phase's thickness coupling kt², in %": {"r²SCAN+rVV10": 3.3, "r²SCAN": 3.1, "PBEsol": 4.0, "LDA": 4.3, "methods_agree_on_the_sign": "yes"}, "the wurtzite phase's C33, in GPa": {"r²SCAN+rVV10": -18, "r²SCAN": -18, "PBEsol": -19, "LDA": -20, "methods_agree_on_the_sign": "yes"}}, "r²SCAN+rVV10_structure_of_the_wurtzite_phase": {"cell_A": [[9.993, 0.0, 0.0], [0.0, 11.539, 0.0], [0.0, 0.0, 10.172]], "fractional_positions": {"Al": "0.9979 0.0114 0.9986; 0.1667 0.2412 0.0032; 0.0010 0.1563 0.2500; 0.9936 0.0080 0.5041; 0.1520 0.2581 0.5035; 0.9955 0.1722 0.7500; 0.1588 0.4142 0.7447; 0.9855 0.6730 0.2627; 0.1583 0.9305 0.2577; 0.9897 0.4973 0.5165; 0.9887 0.6701 0.7431; 0.1569 0.9190 0.7513; 0.3281 0.1644 0.2621; 0.5082 0.4068 0.2618; 0.5104 0.2491 0.4992; 0.3370 0.4964 0.0175; 0.5065 0.7381 0.9997; 0.5136 0.9234 0.2645; 0.5212 0.7524 0.5039; 0.5123 0.9010 0.7462; 0.8348 0.2446 0.9926; 0.6719 0.1573 0.2607; 0.6755 0.9975 0.5050; 0.8339 0.2440 0.5057; 0.6727 0.1658 0.7413; 0.8305 0.4114 0.7469; 0.6582 0.4929 0.9989; 0.8355 0.9239 0.2634; 0.6783 0.4999 0.5078; 0.8281 0.7561 0.5115; 0.6748 0.6636 0.7493; 0.8421 0.9292 0.7457", "Ca": "0.1610 0.4056 0.2361; 0.3432 0.9918 0.9900; 0.3412 0.0001 0.4912; 0.3276 0.1595 0.7294; 0.5064 0.4166 0.7427; 0.3379 0.6847 0.7558; 0.6677 0.0037 0.9893; 0.8193 0.7660 0.9805", "Hf": "0.9941 0.4982 0.9804; 0.1523 0.7562 0.0086; 0.1538 0.7548 0.4953; 0.5015 0.2536 0.0065; 0.3400 0.6732 0.2373; 0.3282 0.4929 0.4923; 0.8327 0.4078 0.2484; 0.6753 0.6663 0.2472", "N": "0.9955 0.9995 0.1928; 0.1634 0.2167 0.1872; 0.9945 0.1684 0.4393; 0.1424 0.4214 0.4565; 0.0052 0.0124 0.6883; 0.1346 0.2641 0.6872; 0.0015 0.1752 0.9410; 0.1756 0.4133 0.9611; 0.9753 0.5225 0.1825; 0.1488 0.7561 0.2159; 0.9806 0.6579 0.4511; 0.1351 0.9190 0.4382; 0.9940 0.5008 0.7108; 0.1330 0.7616 0.6905; 0.0057 0.6633 0.9271; 0.1424 0.9168 0.9411; 0.3382 0.9956 0.2350; 0.5060 0.2443 0.2137; 0.3271 0.2052 0.4458; 0.5210 0.4160 0.4502; 0.3345 0.9561 0.7150; 0.5242 0.2353 0.6761; 0.3304 0.1851 0.9516; 0.4931 0.4245 0.9701; 0.3590 0.4992 0.2138; 0.5124 0.7624 0.1926; 0.3442 0.6761 0.4469; 0.5353 0.9022 0.4436; 0.3060 0.4960 0.6844; 0.5353 0.7477 0.6802; 0.3306 0.6623 0.0002; 0.5146 0.8767 0.9262; 0.6728 0.0009 0.2166; 0.8357 0.2367 0.1864; 0.6754 0.1645 0.4449; 0.8352 0.4121 0.4503; 0.6738 0.0007 0.6942; 0.8348 0.2506 0.6918; 0.6736 0.1907 0.9271; 0.8183 0.4090 0.9433; 0.6616 0.4884 0.1926; 0.8392 0.7628 0.2136; 0.6757 0.6610 0.4460; 0.8385 0.9180 0.4542; 0.6993 0.5115 0.6863; 0.8327 0.7555 0.7013; 0.6448 0.6423 0.9401; 0.8586 0.9424 0.9222"}}, "run_times": ["one phase's search with PET-MAD, and its r²SCAN+rVV10 relaxations in our DFT code, 2 runs (96 atoms): 187 to 205 s each on 8 vCPUs (AMD EPYC).", "one phase's r²SCAN+rVV10 relaxations in our DFT code as a clamped film, with starts and steps from PET-MAD (96 atoms): 148 s on 8 vCPUs (Intel Xeon).", "r²SCAN+rVV10 relaxations and responses to fields and strains, for 1 phase, in our DFT code (96 atoms): 1,116 s on 16 vCPUs (Intel Xeon).", "the phases relaxed again in r²SCAN, in our DFT code, with steps from PET-MAD (96 atoms): 138 s on 8 vCPUs (Intel Xeon).", "r²SCAN relaxations and responses to fields and strains, for 1 phase, in our DFT code (96 atoms): 1,060 s on 16 vCPUs (Intel Xeon).", "the phases relaxed again in PBEsol, in our DFT code, with steps from PET-MAD (96 atoms): 189 s on 8 vCPUs (Intel Xeon).", "PBEsol relaxations and responses to fields and strains, for 1 phase, in our DFT code (96 atoms): 549 s on 16 vCPUs (Intel Xeon).", "the phases relaxed again in LDA, in our DFT code, with steps from PET-MAD (96 atoms): 214 s on 8 vCPUs (Intel Xeon).", "LDA relaxations and responses to fields and strains, for 1 phase, in our DFT code (96 atoms): 734 s on 16 vCPUs (Intel Xeon).", "HSE06 single points in our DFT code, with a search for lower electronic states (96 atoms): 12 s on one H100."]}